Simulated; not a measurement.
{"formula": "Lu5Sn3", "space_group": "P6_3/mcm", "property": "relaxed structure and ground state", "method": {"name": "AM05", "program": "VASP 6.6.1", "in_general": "The crystal is relaxed with density functional theory in VASP, a plane-wave PAW code, using AM05, a GGA functional, with spin. DFT starts from a learned potential's guess (PET-MAD or PET-OMat) where that lies near the starting structure, and from the starting structure too where the guess goes far. A few collinear magnetic orders are tried wherever a moment survives, and the relaxation keeps the starting symmetry unless such an order lowers it. All this is at 0 K, for perfectly ordered crystals, without zero-point energy, spin–orbit coupling, a Hubbard U or long-range dispersion forces. VASP gives the energies, forces and stresses, and our own optimiser moves the atoms and the cell, with the stress corrected for the finite cutoff."}, "values": {"volume_Å3_per_atom": 25.5, "density_g_per_cm3": 10.02, "formation_energy_eV_per_atom": -0.699, "band_gap_eV": 0.0, "magnetic_order": "none"}, "structure": {"cell": {"a": 8.66, "c": 6.282}, "sites": [["Lu", "4d", "1/3", "2/3", 0], ["Lu", "6g", 0.2369, 0, 0.25], ["Sn", "6g", 0.604, 0, 0.25]], "relaxed_in": "AM05", "starting_structure": "a calculated one from the Materials Project", "before_relaxation": {"space_group": "P6_3/mcm", "cell": {"a": 8.708, "c": 6.368}, "sites": [["Lu", "4d", "1/3", "2/3", 0], ["Lu", "6g", 0.2373, 0, 0.25], ["Sn", "6g", 0.6054, 0, 0.25]]}}, "notes_on_the_results": {"notes": ["Relaxed Lu₅Sn₃: space group P6_3/mcm, 16 atoms in the primitive cell, 25.50 Å³ per atom, 10.02 g/cm³", "Neighbours: Lu1 has 6 Sn at 3.09 Å and 8 Lu (2 at 3.14 and 6 at 3.73 Å). Lu2 has 5 Sn (2 at 2.99, 1 at 3.18 and 2 at 3.43 Å) and 10 Lu (2 at 3.55, 4 at 3.73 and 4 at 3.75 Å). Sn has 9 Lu at 2.99 to 3.43 Å and 2 Sn at 3.62 Å.", "Formation energy: −0.699 eV per atom, from hcp Lu (space group P6_3/mmc) and grey Sn (space group Fd-3m).", "Magnetism: no moments. No lower state came from starting with parallel spins.", "Band gap (AM05): none, so it is a metal. The density of states at the Fermi level, averaged over about 0.1 eV, is 0.56 per eV per atom."]}, "run_times": {"this_calculation": ["VASP, AM05 single point, 4 runs (16 atoms): from 1.9 min (3×3×3 k-mesh, spin-polarised, light settings) to 4.6 min (175 k-points) on 32 vCPUs, summing to 12 min.", "The learned potential PET-OMat, finite-difference Hessian to precondition DFT's relaxation (16 atoms): 8 s on 4 vCPUs (AMD EPYC).", "VASP, AM05 relaxation (16 atoms, 80 k-points, 5 steps): 15 min on 32 vCPUs (Intel Xeon).", "VASP, AM05 single point with band energies (16 atoms, 175 k-points, bands at 47 k-points): 8.3 min on 32 vCPUs (Intel Xeon).", "Together these used 18 vCPU-hours."]}}